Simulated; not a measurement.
{"formula": "YSeF", "space_group": "P2_1/m", "property": "point defect", "of": {"defect": "N on Se's site", "site": ["Se", "2e", 0.5868, 0.25, 0.7708]}, "method": {"name": "HSE06 supercell at one k-point, with the atoms held where r²SCAN left them after a search in PBEsol, and corrected for its size", "program": "VASP 6.6.1, with our DFT code for the band gap and the permittivities, and pydefect 0.10.1 for the correction", "known_error": "Only two deep acceptors' levels were checked, which were 0.06 and 0.13 eV deeper than measured; it binds localised holes less deeply than our study in r²SCAN, by up to 2 eV in the widest gaps."}, "notes": ["Only the nearest neighbours are listed, so longer bonds may be left out.", "The remaining notes are on the crystal's structure and ground state.", "The gap in r²SCAN is typically 20 to 30% too narrow, by our tests."], "caution": "Some of these results are doubtful; see the notes after them.", "values": {"host_band_gap_eV": 3.05, "stable_charges": null, "transition_levels": [{"charges": "+1/-1", "above_valence_band_eV": null, "below_conduction_band_eV": null}]}, "structure": {"cell": {"a": 9.982, "b": 4.086, "c": 13.033, "beta": 104.73}, "sites": [["Y", "2e", 0.0389, 0.25, 0.3799], ["Y", "2e", 0.377, 0.25, 0.8864], ["Y", "2e", 0.5443, 0.25, 0.3726], ["Y", "2e", 0.8831, 0.25, 0.8609], ["Se", "2e", 0.1602, 0.25, 0.9885], ["Se", "2e", 0.3289, 0.25, 0.4819], ["Se", "2e", 0.5868, 0.25, 0.7708], ["Se", "2e", 0.7579, 0.25, 0.2642], ["F", "2e", 0.0859, 0.25, 0.2062], ["F", "2e", 0.5503, 0.25, 0.0444], ["F", "2e", 0.9128, 0.25, 0.6935], ["F", "2e", 1.0189, 0.25, 0.5501]], "relaxed_in": "r²SCAN", "starting_structure": "a calculated one from the Materials Project"}, "ground_state": {"method": "r²SCAN", "program": "our DFT code", "energy_above_hull_meV_per_atom": 12, "magnetic_order": "none"}, "notes_on_the_results": {"notes": ["Charges from +1 to −1 were calculated, in a supercell of 72 atoms whose images lie 10.0 Å apart. There, at one mean-value k-point, away from Γ, VASP relaxed eleven defect structures with PBEsol, and then, with r²SCAN, the best at each charge that the defect held. A relaxation stops, often at its first step in the second functional, once it is predicted to gain under 4 meV more in the first or 8 meV in the second, and that gain is counted. One that runs out of steps may have up to 50 meV left. The size correction (after Kumagai and Oba) uses a static permittivity of 12.8 to 13.7 by axis. Of three sites it is on the one that is lowest at a charge of −1, by 0.15 and 0.29 eV in PBEsol. Its other charges were started only there, and on another site its levels may differ. Of the four sites that Se has, only three were calculated.", "VASP then ran HSE06 on three of the defect's structures and on the perfect cell, with the atoms held. Those are the states that were stable in r²SCAN or might become so, and the hybrid hasn't tested any other charge. The valence-band top is the perfect cell's highest level, moved by r²SCAN's step from its k-point to the true top, and the gap of 3.1 eV is HSE06's by our DFT code.", "As the Fermi level rises through the gap, the defect's charge seems to go from +1 to −1. (+1/−1) isn't settled: at a charge of 0, the study in r²SCAN, with self-interaction taken out, traps its hole, and the hybrid binds it less than that study does, and by under 0.6 eV if at all, on a structure from that study. Whatever that state's energy, the charges +1 and −1 cross 0.62 eV above the valence-band top and 2.43 eV below the conduction-band bottom, so the acceptor level is at least that deep. The charge of +1 may not be stable at all, since the state at a charge of 0 may lie lower.", "Counting from the valence-band top, the study from r²SCAN's energies, in the same gap, has (+1/0) unsettled at 0.04 eV; (0/−1) at 0.89 eV. That study's energy at a charge of 0 isn't plain r²SCAN's, whose self-interaction tends to spread a carrier. The trapped hole's energy is taken from its orbital, as calculated in the same structure without that carrier.", "At a charge of −1, it has 4 Y at 2.33 to 2.46 Å, where Se had 4 Y at 2.85 to 2.89 Å, and lies 0.3 Å off the site, and one Y atom has moved 0.8 Å towards the defect's site. At a charge of +1, it has 4 Y at 2.24 to 2.36 Å, where Se had 4 Y at 2.85 to 2.89 Å, and lies 0.4 Å off the site, and one Y atom has moved 1.0 Å towards the defect's site, and two Se have formed a bond of 2.42 Å.", "With self-interaction taken out, the study in r²SCAN traps a hole 0.89 eV from the valence-band top, at a charge of 0. Methods can differ by half an eV or more on such a carrier, even on one structure.", "These further numbers aren't settled. A state at a charge of 0 isn't counted, since a carrier is bound less than in r²SCAN with its self-interaction taken out. If it is counted, then by HSE06's own states, at +1, 0 and −1, the metastable (0/−1) lies 0.56 eV above the valence-band top.", "HSE06 often makes so wide a gap too narrow, by a few tenths of an eV or, in the widest, by over 2 eV, so levels may lie further from one edge or both than is given, and one just inside the true gap may be missed."]}, "run_times": {"this_property": ["Our DFT code, r²SCAN single point (24 atoms, 18 k-points): 19 s on 4 vCPUs (AMD EPYC).", "Our DFT code, HSE06 single point with band energies (24 atoms, 18 k-points, bands at 2 k-points): 4.5 min on 16 vCPUs (AMD EPYC).", "Our DFT code, r²SCAN single point with band energies (24 atoms, 36 k-points, bands at 4 k-points): 11 s on 16 vCPUs (AMD EPYC).", "Our DFT code, r²SCAN DFPT Γ-point phonons, permittivity and Born charges with their ground state (24 atoms, 36 k-points, further k-points of its own for the field's response): 3.0 min on 16 vCPUs (AMD EPYC).", "pydefect, finite-size charge corrections, 21 runs: 2 to 4 s each on 4 vCPUs, summing to 52 s.", "Its runs, timed or not, include those on the perfect crystal, and the semilocal search for the defect's structures."]}}